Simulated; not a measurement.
{"film": "amorphous InGaZnO₄ (cooled at 270 K/ps)", "defect": "an oxygen vacancy", "method": "Plane-wave PAW DFT in VASP 6.6.1, with the potentials In_d, Ga_d_GW, Zn, O and H, at 450 eV, in a periodic amorphous cell of about 72 metal atoms, made self-consistent at the one k-point (¼, ¼, ¼). Each run begins with a rough one in PBEsol, which in a charged cell gives a BRMIX warning, as it starts from neutral atoms. Every run is a single point at a structure that r²SCAN relaxed in our DFT code, in a cell that a learned potential had quenched. A defect's structure is a minimum from a search about one site. It needn't be the lowest there, nor its charge the stable one. The cell has one defect for about 100 O, and a uniform background cancels any charge. Its O are matched to the perfect film's by the least movement, which also names any vacant site, and a distance from the defect is from the nearest of that site and its H. The O K edge is the absorption of X-rays by one O's 1s electron, in the dipole approximation, as the mean of three polarisations. The cell is made self-consistent, without spin, with a whole 1s electron or half of one taken from that O and from the cell, in the meta-GGA r²SCAN or LAK. With that density held, the empty levels are found at four special k-points. A line's energy is its level, plus the cost in total energy of the whole hole in the same functional, plus one constant for each method, which puts crystalline ZnO's highest peak at 537.6 eV, the median of seven published spectra, which span 1.1 eV. Lines are Gaussians, 1 eV wide at half height, and there are no vibrations or excitations of a second electron. Everything is for 528 to 548 eV. The edge is where the cross-section first reaches 0.25 Mb, the mean energy is weighted by it, and a peak is a maximum that stands out by 3% of the highest. An initial-state shift is the depth of r²SCAN's 1s level with no hole, less the mean in the perfect cell. For that, the levels of the half of the atoms that lie furthest from the defect are aligned with the perfect cell's. The O is the hydroxyl's, or at a vacancy the one within 4 Å whose level the vacancy changes most, up or down. It's compared with the O at the same site of the perfect film. A film's spectrum would be the mean over all its O. In, Ga and Zn count as bonded to O within 2.65, 2.35 and 2.5 Å, and to H within 2.45, 2.2 and 2.25, and H to O within 1.3. Sites with no such form, which can be most of them, give no value. Two sites that lead to one form count once, and a quantity is over those that have it in all its methods.", "film's_making": "The film is modelled by 8 cubic, periodic and stoichiometric cells of 168 atoms, with no surface and no hydrogen of their own. A learned potential cooled each from a melt, at 270 K/ps from 1,900 to 700 K, at no pressure. r²SCAN relaxed the cells to zero pressure, though a cube keeps a shear stress of about 1 GPa, and aged them: it put a vacancy (neutral, and +2) or a proton at each O, or a hydride beside each metal atom, relaxed, undid that and relaxed again, and kept any form that was over 0.04 eV lower with no O–O or metal–metal bond. A wider search can still find lower ones. A sputtered or ALD film isn't made so, and its structure may differ.", "known_errors": "At three sites in r²SCAN with a whole hole, a 3×3×3 mesh in place of the four k-points changed the cross-section by 1% on average, and moved the edge and peaks by at most 0.1 eV, though a faint peak can come or go. No larger cell was tried, and no second code has repeated a spectrum.", "lab_check": "Six measured peaks of crystalline β-Ga₂O₃, In₂O₃ and Mg(OH)₂ were compared with our nearest ones. On the scale that we had fixed beforehand, from the highest peaks of ZnO and MgO, r²SCAN's with a whole hole were 1.0 eV off on average, or 30% of the peaks' spacing, which misses our bar of 15%. That matched different peaks of MgO, so after seeing the spectra we set the scale here on ZnO alone. On it the miss is 0.5 eV (15%) with a whole hole in either functional, which is no fresh test. Half a hole does as well on the oxides, but gives no separate first peak in the hydroxide. The heights weren't checked, and we found no measured spectrum of a film like these or of a defect.", "summary_of": "O K edges", "density_g/cm³": 5.75, "cells": 8, "the change from the perfect film in the edge of the most changed O within 4 Å at charge +2, in eV": {"values": 34, "how_many_of_those_are_of_a_form_that": {"leaves a lasting rearrangement of the film": 15, "relaxes to another structure in HSE06": 3, "lies over another that a wider search found at its site": 4}, "mean": {"r²SCAN, whole hole": -0.09, "r²SCAN, half a hole": -0.12, "LAK, whole hole": -0.15}, "standard_deviation": {"r²SCAN, whole hole": 0.51, "r²SCAN, half a hole": 0.5, "LAK, whole hole": 0.53}, "least": {"r²SCAN, whole hole": -1.4, "r²SCAN, half a hole": -1.53, "LAK, whole hole": -1.46}, "most": {"r²SCAN, whole hole": 0.7}, "mean_by_the_atom's_neighbours,_or_for_a_hydroxyl's_H_by_its_O's": {"In2Ga (4 values)": {"r²SCAN, whole hole": -0.57}, "In2Zn2 (3 values)": {"r²SCAN, whole hole": 0.44, "r²SCAN, half a hole": 0.45, "LAK, whole hole": 0.37}, "InGa2 (6 values)": {"r²SCAN, whole hole": -0.13, "r²SCAN, half a hole": -0.13, "LAK, whole hole": -0.16}, "InGaZn2 (5 values)": {"r²SCAN, whole hole": -0.07, "r²SCAN, half a hole": -0.09, "LAK, whole hole": -0.14}}}, "the change from the perfect film in the edge of the most changed O within 4 Å at charge 0, in eV": {"values": 32, "how_many_of_those_are_of_a_form_that": {"leaves a lasting rearrangement of the film": 8, "relaxes to another structure in HSE06": 5, "is shallow in r²SCAN, and may ionise in a larger cell": 1}, "mean": {"LAK, whole hole": -0.34}, "standard_deviation": {"r²SCAN, whole hole": 0.31, "r²SCAN, half a hole": 0.38}, "least": {"r²SCAN, half a hole": -1.07}, "most": {"r²SCAN, whole hole": 0.2, "LAK, whole hole": 0.22}, "mean_by_the_atom's_neighbours,_or_for_a_hydroxyl's_H_by_its_O's": {"Ga2Zn (3 values)": {"r²SCAN, whole hole": -0.16, "r²SCAN, half a hole": -0.19, "LAK, whole hole": -0.19}, "In2GaZn (3 values)": {"r²SCAN, whole hole": -0.51, "r²SCAN, half a hole": -0.68, "LAK, whole hole": -0.53}, "In2Zn2 (3 values)": {"r²SCAN, whole hole": -0.21, "LAK, whole hole": -0.22}, "In3 (4 values)": {"r²SCAN, whole hole": -0.38, "r²SCAN, half a hole": -0.4, "LAK, whole hole": -0.38}, "InGaZn (3 values)": {"r²SCAN, whole hole": -0.39, "r²SCAN, half a hole": -0.49, "LAK, whole hole": -0.43}}}, "the change from the perfect film in the mean energy of the most changed O within 4 Å at charge +2, in eV": {"values": 34, "how_many_of_those_are_of_a_form_that": {"leaves a lasting rearrangement of the film": 15, "relaxes to another structure in HSE06": 3, "lies over another that a wider search found at its site": 4}, "mean": {"r²SCAN, whole hole": -0.01, "r²SCAN, half a hole": -0.05, "LAK, whole hole": -0.03}, "standard_deviation": {"r²SCAN, half a hole": 0.33}, "least": {"r²SCAN, whole hole": -0.9, "r²SCAN, half a hole": -0.86, "LAK, whole hole": -0.94}, "most": {"r²SCAN, whole hole": 0.6, "r²SCAN, half a hole": 0.67, "LAK, whole hole": 0.56}, "mean_by_the_atom's_neighbours,_or_for_a_hydroxyl's_H_by_its_O's": {"In2Ga (4 values)": {"r²SCAN, whole hole": -0.08, "r²SCAN, half a hole": -0.22, "LAK, whole hole": -0.1}, "In2Zn2 (3 values)": {"r²SCAN, whole hole": 0.09, "r²SCAN, half a hole": 0.09, "LAK, whole hole": 0.06}, "InGa2 (6 values)": {"r²SCAN, whole hole": -0.16, "r²SCAN, half a hole": -0.17, "LAK, whole hole": -0.19}, "InGaZn2 (5 values)": {"r²SCAN, whole hole": -0.03, "r²SCAN, half a hole": -0.11, "LAK, whole hole": -0.05}}}, "the change from the perfect film in the mean energy of the most changed O within 4 Å at charge 0, in eV": {"values": 32, "how_many_of_those_are_of_a_form_that": {"leaves a lasting rearrangement of the film": 8, "relaxes to another structure in HSE06": 5, "is shallow in r²SCAN, and may ionise in a larger cell": 1}, "mean": {"r²SCAN, whole hole": -0.05, "r²SCAN, half a hole": -0.13, "LAK, whole hole": -0.05}, "standard_deviation": {"r²SCAN, whole hole": 0.2, "r²SCAN, half a hole": 0.21, "LAK, whole hole": 0.2}, "most": {"r²SCAN, whole hole": 0.28, "LAK, whole hole": 0.29}, "mean_by_the_atom's_neighbours,_or_for_a_hydroxyl's_H_by_its_O's": {"Ga2Zn (3 values)": {"r²SCAN, whole hole": 0.15, "r²SCAN, half a hole": 0.1, "LAK, whole hole": 0.13}, "In2GaZn (3 values)": {"r²SCAN, whole hole": 0.02, "r²SCAN, half a hole": -0.11, "LAK, whole hole": 0.02}, "In2Zn2 (3 values)": {"r²SCAN, whole hole": -0.01, "r²SCAN, half a hole": -0.12, "LAK, whole hole": 0.0}, "In3 (4 values)": {"r²SCAN, whole hole": -0.04, "r²SCAN, half a hole": -0.1, "LAK, whole hole": -0.05}, "InGaZn (3 values)": {"r²SCAN, whole hole": -0.08, "r²SCAN, half a hole": -0.17, "LAK, whole hole": -0.07}}}, "the edge of the most changed O within 4 Å at charge +2, in eV": {"values": 34, "how_many_of_those_are_of_a_form_that": {"leaves a lasting rearrangement of the film": 15, "relaxes to another structure in HSE06": 3, "lies over another that a wider search found at its site": 4}, "mean": {"r²SCAN, whole hole": 531.92, "r²SCAN, half a hole": 531.85, "LAK, whole hole": 531.8}, "standard_deviation": {"r²SCAN, whole hole": 0.66, "r²SCAN, half a hole": 0.66, "LAK, whole hole": 0.69}, "most": {"r²SCAN, whole hole": 532.72, "r²SCAN, half a hole": 532.87, "LAK, whole hole": 532.66}, "mean_by_the_atom's_neighbours,_or_for_a_hydroxyl's_H_by_its_O's": {"In2Ga (4 values)": {"r²SCAN, whole hole": 531.3, "r²SCAN, half a hole": 531.21, "LAK, whole hole": 531.2}, "In2Zn2 (3 values)": {"r²SCAN, whole hole": 531.83, "r²SCAN, half a hole": 531.66, "LAK, whole hole": 531.73}, "InGa2 (6 values)": {"r²SCAN, whole hole": 532.26, "r²SCAN, half a hole": 532.31, "LAK, whole hole": 532.16}, "InGaZn2 (5 values)": {"r²SCAN, whole hole": 532.08, "r²SCAN, half a hole": 531.97, "LAK, whole hole": 531.95}}}, "the edge of the most changed O within 4 Å at charge 0, in eV": {"values": 32, "how_many_of_those_are_of_a_form_that": {"leaves a lasting rearrangement of the film": 8, "relaxes to another structure in HSE06": 5, "is shallow in r²SCAN, and may ionise in a larger cell": 1}, "mean": {"r²SCAN, whole hole": 531.67, "r²SCAN, half a hole": 531.51, "LAK, whole hole": 531.59}, "standard_deviation": {"r²SCAN, whole hole": 0.55, "r²SCAN, half a hole": 0.68, "LAK, whole hole": 0.55}, "least": {"r²SCAN, whole hole": 530.55, "r²SCAN, half a hole": 530.24, "LAK, whole hole": 530.49}, "most": {"LAK, whole hole": 532.67}, "mean_by_the_atom's_neighbours,_or_for_a_hydroxyl's_H_by_its_O's": {"Ga2Zn (3 values)": {"r²SCAN, whole hole": 532.4, "r²SCAN, half a hole": 532.53, "LAK, whole hole": 532.29}, "In2GaZn (3 values)": {"r²SCAN, whole hole": 531.53, "r²SCAN, half a hole": 531.28, "LAK, whole hole": 531.48}, "In2Zn2 (3 values)": {"r²SCAN, whole hole": 531.42, "r²SCAN, half a hole": 531.1, "LAK, whole hole": 531.36}, "In3 (4 values)": {"r²SCAN, whole hole": 530.94, "r²SCAN, half a hole": 530.75, "LAK, whole hole": 530.88}, "InGaZn (3 values)": {"r²SCAN, whole hole": 531.28, "r²SCAN, half a hole": 531.03, "LAK, whole hole": 531.19}}}, "the mean energy of the most changed O within 4 Å at charge +2, in eV": {"values": 34, "how_many_of_those_are_of_a_form_that": {"leaves a lasting rearrangement of the film": 15, "relaxes to another structure in HSE06": 3, "lies over another that a wider search found at its site": 4}, "mean": {"r²SCAN, whole hole": 538.5, "r²SCAN, half a hole": 538.75, "LAK, whole hole": 538.44}, "standard_deviation": {"r²SCAN, whole hole": 0.21, "r²SCAN, half a hole": 0.25, "LAK, whole hole": 0.21}, "least": {"r²SCAN, whole hole": 538.05, "r²SCAN, half a hole": 538.27, "LAK, whole hole": 537.99}, "most": {"r²SCAN, whole hole": 538.87, "r²SCAN, half a hole": 539.33, "LAK, whole hole": 538.8}, "mean_by_the_atom's_neighbours,_or_for_a_hydroxyl's_H_by_its_O's": {"In2Ga (4 values)": {"r²SCAN, whole hole": 538.45, "r²SCAN, half a hole": 538.6, "LAK, whole hole": 538.4}, "In2Zn2 (3 values)": {"r²SCAN, whole hole": 538.42, "r²SCAN, half a hole": 538.61, "LAK, whole hole": 538.36}, "InGa2 (6 values)": {"r²SCAN, whole hole": 538.5, "r²SCAN, half a hole": 538.84, "LAK, whole hole": 538.44}, "InGaZn2 (5 values)": {"r²SCAN, whole hole": 538.49, "r²SCAN, half a hole": 538.75, "LAK, whole hole": 538.43}}}, "the mean energy of the most changed O within 4 Å at charge 0, in eV": {"values": 32, "how_many_of_those_are_of_a_form_that": {"leaves a lasting rearrangement of the film": 8, "relaxes to another structure in HSE06": 5, "is shallow in r²SCAN, and may ionise in a larger cell": 1}, "mean": {"r²SCAN, whole hole": 538.48, "r²SCAN, half a hole": 538.67, "LAK, whole hole": 538.44}, "standard_deviation": {"r²SCAN, whole hole": 0.24, "r²SCAN, half a hole": 0.3, "LAK, whole hole": 0.24}, "least": {"r²SCAN, whole hole": 537.9, "r²SCAN, half a hole": 537.86, "LAK, whole hole": 537.86}, "most": {"r²SCAN, whole hole": 538.98, "LAK, whole hole": 538.93}, "mean_by_the_atom's_neighbours,_or_for_a_hydroxyl's_H_by_its_O's": {"Ga2Zn (3 values)": {"r²SCAN, whole hole": 538.78, "r²SCAN, half a hole": 539.14, "LAK, whole hole": 538.73}, "In2GaZn (3 values)": {"r²SCAN, whole hole": 538.64, "r²SCAN, half a hole": 538.8, "LAK, whole hole": 538.62}, "In2Zn2 (3 values)": {"r²SCAN, whole hole": 538.34, "r²SCAN, half a hole": 538.42, "LAK, whole hole": 538.3}, "In3 (4 values)": {"r²SCAN, whole hole": 538.35, "r²SCAN, half a hole": 538.4, "LAK, whole hole": 538.33}, "InGaZn (3 values)": {"r²SCAN, whole hole": 538.6, "r²SCAN, half a hole": 538.74, "LAK, whole hole": 538.54}}}}